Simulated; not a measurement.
{"series": "GaN with n Sr on cation sites and n Sn on cation sites, in a cell of 48 formula units, stress-free", "what_changes": "the number n", "about": "These values are gathered from the members' own records, and the series may have further members that aren't given here. A pair of members is compared in the methods that have both. The methods disagree on it if two put it in opposite orders, each by more than any stated margin, and it's otherwise too close to tell if one is within that margin. Signs are counted likewise. A percentage is null where the mean size is within the margin. Agreement between methods doesn't show that they're right.", "quantities": [{"quantity": "the rock salt phase's energy over the wurtzite phase's, in meV per formula unit", "methods_and_checks": ["DFT, from structures that the learned potential PET-MAD proposed. Each semilocal functional has its own relaxations, and any other method is a single point on those of r²SCAN+rVV10. Rock salt's cations are always quasi-random. The nearest checks against measurements follow, for r²SCAN+rVV10. The dopant's share past which rock salt is lower than wurtzite, against where it first appears in films: 33% off on 4 values (mark 25%). This missed our marks. It's 49% against 35 to 40% in AlScN, 37% against 58% in ZnMgO, and 19% against 30% in AlCrN."], "members": [{"member": "n = 0 (Ga48N48)", "r²SCAN+rVV10": 891.3, "r²SCAN": 947.1, "PBEsol": 860.5, "LDA": 880.6, "HSE06": 955.1, "RPA@r²SCAN": 882.7}, {"member": "n = 2 (Ga44Sr2Sn2N48)", "note": "Its own record lists a doubt. In r²SCAN, the rock salt phase distorted past our own limit of 0.40 Å rms. In PBEsol, the rock salt phase distorted past our own limit of 0.40 Å rms. In LDA, the rock salt phase distorted past our own limit of 0.40 Å rms.", "r²SCAN+rVV10": 804.2, "HSE06": 872.5}, {"member": "n = 4 (Ga40Sr4Sn4N48)", "note": "No value, as the rock salt phase distorted past our own limit of 0.40 Å rms."}, {"member": "n = 6 (Ga36Sr6Sn6N48)", "note": "No value, as the rock salt phase distorted past our own limit of 0.40 Å rms."}, {"member": "n = 8 (Ga32Sr8Sn8N48)", "note": "No value, as the rock salt phase distorted past our own limit of 0.40 Å rms."}, {"member": "n = 12 (Ga24Sr12Sn12N48)", "note": "No value, as the rock salt phase distorted past our own limit of 0.40 Å rms."}], "agreement": {"margin": 2.0, "all methods": {"on_each_member's_sign": {"agree": 2, "disagree": 0}, "on_each_pair's_order": {"agree": 1, "disagree": 0}}, "HSE06 against r²SCAN+rVV10": {"on_each_member's_sign": {"agree": 2, "disagree": 0}, "on_each_pair's_order": {"agree": 1, "disagree": 0}, "mean_difference": 66.1, "mean_absolute_difference_as_percent_of_the_mean_size": 7.8, "mean_absolute_difference_in_changes_between_members_as_percent_of_their_mean_size": 5.2}}}, {"quantity": "the wurtzite phase's gap, in eV", "methods_and_checks": ["DFT, from structures that the learned potential PET-MAD proposed. Each semilocal functional has its own relaxations, and any other method is a single point on those of r²SCAN+rVV10. The gap counts a defect's level. The nearest checks against measurements follow. The HSE06 gap, against AlScN, AlBN, AlYN and ZnMgO films: 12% off on 13 values (mark 10%); the changes are 39% off; 7 of 8 go the right way. This missed our marks."], "members": [{"member": "n = 0 (Ga48N48)", "r²SCAN+rVV10": 2.37, "r²SCAN": 2.36, "PBEsol": 1.89, "LDA": 2.13, "HSE06": 3.26, "G₀W₀@r²SCAN": 3.6}, {"member": "n = 2 (Ga44Sr2Sn2N48)", "r²SCAN+rVV10": 1.79, "r²SCAN": 1.78, "PBEsol": 1.33, "LDA": 1.53, "HSE06": 2.72}, {"member": "n = 4 (Ga40Sr4Sn4N48)", "r²SCAN+rVV10": 1.25, "r²SCAN": 1.24, "PBEsol": 0.84, "LDA": 1.0, "HSE06": 2.14}, {"member": "n = 6 (Ga36Sr6Sn6N48)", "r²SCAN+rVV10": 0.49, "r²SCAN": 0.51, "PBEsol": 0.2, "LDA": 0.31, "HSE06": 1.28}, {"member": "n = 8 (Ga32Sr8Sn8N48)", "note": "The wurtzite phase isn't kept in r²SCAN.", "r²SCAN+rVV10": 0.51, "PBEsol": 0.21, "LDA": 0.31, "HSE06": 1.26}, {"member": "n = 12 (Ga24Sr12Sn12N48)", "note": "Its own record lists a doubt. In r²SCAN+rVV10 the wurtzite phase has almost no gap, for which the run's four k-points are few.", "r²SCAN+rVV10": 0.03, "r²SCAN": 0.04, "PBEsol": 0.0, "LDA": 0.01, "HSE06": 0.65}], "agreement": {"margin": 0.03, "all methods": {"on_each_member's_sign": {"agree": 5, "disagree": 0, "too_close_to_tell": 1}, "on_each_pair's_order": {"agree": 14, "disagree": 0, "too_close_to_tell": 1}}, "PBEsol against r²SCAN+rVV10": {"on_each_member's_sign": {"agree": 5, "disagree": 0, "too_close_to_tell": 1}, "on_each_pair's_order": {"agree": 14, "disagree": 0, "too_close_to_tell": 1}, "mean_difference": -0.328, "mean_absolute_difference_as_percent_of_the_mean_size": 30.6, "mean_absolute_difference_in_changes_between_members_as_percent_of_their_mean_size": 17.6}, "LDA against r²SCAN+rVV10": {"on_each_member's_sign": {"agree": 5, "disagree": 0, "too_close_to_tell": 1}, "on_each_pair's_order": {"agree": 14, "disagree": 0, "too_close_to_tell": 1}, "mean_difference": -0.192, "mean_absolute_difference_as_percent_of_the_mean_size": 17.9, "mean_absolute_difference_in_changes_between_members_as_percent_of_their_mean_size": 8.9}, "HSE06 against r²SCAN+rVV10": {"on_each_member's_sign": {"agree": 5, "disagree": 0, "too_close_to_tell": 1}, "on_each_pair's_order": {"agree": 14, "disagree": 0, "too_close_to_tell": 1}, "mean_difference": 0.812, "mean_absolute_difference_as_percent_of_the_mean_size": 75.6, "mean_absolute_difference_in_changes_between_members_as_percent_of_their_mean_size": 12.7}, "r²SCAN against r²SCAN+rVV10": {"on_each_member's_sign": {"agree": 4, "disagree": 0, "too_close_to_tell": 1}, "on_each_pair's_order": {"agree": 10, "disagree": 0}, "mean_difference": 0.0, "mean_absolute_difference_as_percent_of_the_mean_size": 1.0, "mean_absolute_difference_in_changes_between_members_as_percent_of_their_mean_size": 1.3}}}, {"quantity": "the barrier to uniform reversal by the layered hexagonal structure, in meV per formula unit", "methods_and_checks": ["DFT, from structures that the learned potential PET-MAD proposed. Each semilocal functional has its own relaxations, and any other method is a single point on those of r²SCAN+rVV10. A barrier is its top over the starting state, so it leaves out the larger climb from any lower structure on the way. Barriers have no measured values. The nearest checks against measurements follow, for r²SCAN+rVV10. The steepest slope of a uniform reversal's energy against its polarisation, in stress-free cells, against alloy films' coercive fields: 4.0 times as large on 9 values (mark 50%). This missed our marks. In clamped AlScN it's 6 times. Films switch by nuclei and moving walls. That slope's relative changes, against those of coercive fields: the changes are 39% off; 12 of 14 go the right way. This met our marks."], "members": [{"member": "n = 0 (Ga48N48)", "r²SCAN+rVV10": 490.2, "r²SCAN": 495.4, "PBEsol": 468.1, "LDA": 487.0, "HSE06": 489.7, "RPA@r²SCAN": 488.3}, {"member": "n = 2 (Ga44Sr2Sn2N48)", "r²SCAN+rVV10": 455.5, "r²SCAN": 461.0, "PBEsol": 431.3, "LDA": 448.1, "HSE06": 458.4}, {"member": "n = 4 (Ga40Sr4Sn4N48)", "r²SCAN+rVV10": 423.2, "r²SCAN": 429.1, "PBEsol": 396.1, "LDA": 410.7, "HSE06": 428.7}, {"member": "n = 6 (Ga36Sr6Sn6N48)", "r²SCAN+rVV10": 382.5, "r²SCAN": 389.0, "PBEsol": 357.9, "LDA": 370.0, "HSE06": 390.9}, {"member": "n = 8 (Ga32Sr8Sn8N48)", "note": "The wurtzite phase isn't kept in r²SCAN.", "r²SCAN+rVV10": 362.9, "PBEsol": 336.7, "LDA": 347.9, "HSE06": 373.0}, {"member": "n = 12 (Ga24Sr12Sn12N48)", "note": "Its own record lists a doubt. In r²SCAN+rVV10 the wurtzite phase has almost no gap, for which the run's four k-points are few. In the top of the route by the layered hexagonal structure the DFT code warned of no_initial_moments. In r²SCAN+rVV10 the top of the route by the layered hexagonal structure has almost no gap, for which the run's four k-points are few.", "r²SCAN+rVV10": 277.4, "r²SCAN": 280.9, "PBEsol": 255.0, "LDA": 263.3, "HSE06": 289.4}], "agreement": {"margin": 2.0, "all methods": {"on_each_member's_sign": {"agree": 6, "disagree": 0}, "on_each_pair's_order": {"agree": 15, "disagree": 0}}, "PBEsol against r²SCAN+rVV10": {"on_each_member's_sign": {"agree": 6, "disagree": 0}, "on_each_pair's_order": {"agree": 15, "disagree": 0}, "mean_difference": -24.4, "mean_absolute_difference_as_percent_of_the_mean_size": 6.1, "mean_absolute_difference_in_changes_between_members_as_percent_of_their_mean_size": 2.7}, "LDA against r²SCAN+rVV10": {"on_each_member's_sign": {"agree": 6, "disagree": 0}, "on_each_pair's_order": {"agree": 15, "disagree": 0}, "mean_difference": -10.8, "mean_absolute_difference_as_percent_of_the_mean_size": 2.7, "mean_absolute_difference_in_changes_between_members_as_percent_of_their_mean_size": 5.7}, "HSE06 against r²SCAN+rVV10": {"on_each_member's_sign": {"agree": 6, "disagree": 0}, "on_each_pair's_order": {"agree": 15, "disagree": 0}, "mean_difference": 6.4, "mean_absolute_difference_as_percent_of_the_mean_size": 1.6, "mean_absolute_difference_in_changes_between_members_as_percent_of_their_mean_size": 6.3}, "r²SCAN against r²SCAN+rVV10": {"on_each_member's_sign": {"agree": 5, "disagree": 0}, "on_each_pair's_order": {"agree": 10, "disagree": 0}, "mean_difference": 5.32, "mean_absolute_difference_as_percent_of_the_mean_size": 1.3, "mean_absolute_difference_in_changes_between_members_as_percent_of_their_mean_size": 1.3}}}, {"quantity": "the barrier on the lowest free path found, in meV per formula unit", "methods_and_checks": ["DFT, from structures that the learned potential PET-MAD proposed. Each semilocal functional has its own relaxations, and any other method is a single point on those of r²SCAN+rVV10. A barrier is its top over the starting state, so it leaves out the larger climb from any lower structure on the way. On a free path the rows of atoms needn't reverse in step, so its barrier depends on the cell's size. The main method is r²SCAN+rVV10. The other methods have only the saddle that is highest in the main one. Barriers have no measured values. The nearest checks against measurements follow, for r²SCAN+rVV10. The steepest slope of a uniform reversal's energy against its polarisation, in stress-free cells, against alloy films' coercive fields: 4.0 times as large on 9 values (mark 50%). This missed our marks. In clamped AlScN it's 6 times. Films switch by nuclei and moving walls. That slope's relative changes, against those of coercive fields: the changes are 39% off; 12 of 14 go the right way. This met our marks."], "members": [{"member": "n = 0 (Ga48N48)", "r²SCAN+rVV10": 126.2, "r²SCAN": 120.0, "PBEsol": 118.5, "LDA": 126.6, "HSE06": 116.4}, {"member": "n = 2 (Ga44Sr2Sn2N48)", "r²SCAN+rVV10": 104.0, "r²SCAN": 98.5, "PBEsol": 97.5, "LDA": 104.1, "HSE06": 96.1}, {"member": "n = 4 (Ga40Sr4Sn4N48)", "r²SCAN+rVV10": 92.9, "r²SCAN": 88.8, "PBEsol": 87.2, "LDA": 92.4, "HSE06": 86.3}, {"member": "n = 6 (Ga36Sr6Sn6N48)", "r²SCAN+rVV10": 79.3, "r²SCAN": 76.4, "PBEsol": 73.1, "LDA": 76.5, "HSE06": 75.8}, {"member": "n = 8 (Ga32Sr8Sn8N48)", "note": "The wurtzite phase isn't kept in r²SCAN.", "r²SCAN+rVV10": 67.4, "PBEsol": 64.1, "LDA": 68.4, "HSE06": 62.9}, {"member": "n = 12 (Ga24Sr12Sn12N48)", "note": "Its own record lists a doubt. In r²SCAN+rVV10 the wurtzite phase has almost no gap, for which the run's four k-points are few.", "r²SCAN+rVV10": 41.2, "r²SCAN": 37.3, "PBEsol": 42.6, "LDA": 47.0, "HSE06": 35.0}], "agreement": {"margin": 2.0, "all methods": {"on_each_member's_sign": {"agree": 6, "disagree": 0}, "on_each_pair's_order": {"agree": 15, "disagree": 0}}, "PBEsol against r²SCAN+rVV10": {"on_each_member's_sign": {"agree": 6, "disagree": 0}, "on_each_pair's_order": {"agree": 15, "disagree": 0}, "mean_difference": -4.67, "mean_absolute_difference_as_percent_of_the_mean_size": 6.0, "mean_absolute_difference_in_changes_between_members_as_percent_of_their_mean_size": 10.1}, "LDA against r²SCAN+rVV10": {"on_each_member's_sign": {"agree": 6, "disagree": 0}, "on_each_pair's_order": {"agree": 15, "disagree": 0}, "mean_difference": 0.667, "mean_absolute_difference_as_percent_of_the_mean_size": 2.1, "mean_absolute_difference_in_changes_between_members_as_percent_of_their_mean_size": 8.7}, "HSE06 against r²SCAN+rVV10": {"on_each_member's_sign": {"agree": 6, "disagree": 0}, "on_each_pair's_order": {"agree": 15, "disagree": 0}, "mean_difference": -6.42, "mean_absolute_difference_as_percent_of_the_mean_size": 7.5, "mean_absolute_difference_in_changes_between_members_as_percent_of_their_mean_size": 7.7}, "r²SCAN against r²SCAN+rVV10": {"on_each_member's_sign": {"agree": 5, "disagree": 0}, "on_each_pair's_order": {"agree": 10, "disagree": 0}, "mean_difference": -4.52, "mean_absolute_difference_as_percent_of_the_mean_size": 5.1, "mean_absolute_difference_in_changes_between_members_as_percent_of_their_mean_size": 4.2}}}, {"quantity": "the polarisation that reverses by the layered hexagonal structure, in μC/cm²", "methods_and_checks": ["DFT, from structures that the learned potential PET-MAD proposed. Each semilocal functional has its own relaxations, and any other method is a single point on those of r²SCAN+rVV10. The nearest checks against measurements follow, for r²SCAN+rVV10. The polarisation, against the remanent one of AlScN, AlBN, AlYN, AlGdN, GaScN and ZnMgO films: 7% off on 15 values (mark 10%); the changes are 37% off; 6 of 6 go the right way. This met our marks."], "members": [{"member": "n = 0 (Ga48N48)", "r²SCAN+rVV10": 134.2, "r²SCAN": 133.5, "PBEsol": 133.7, "LDA": 136.6}, {"member": "n = 2 (Ga44Sr2Sn2N48)", "r²SCAN+rVV10": 129.8, "r²SCAN": 129.1, "PBEsol": 129.4, "LDA": 132.1}, {"member": "n = 4 (Ga40Sr4Sn4N48)", "r²SCAN+rVV10": 125.2, "r²SCAN": 124.5, "PBEsol": 124.8, "LDA": 127.4}, {"member": "n = 6 (Ga36Sr6Sn6N48)", "r²SCAN+rVV10": 120.8, "r²SCAN": 120.1, "PBEsol": 120.4, "LDA": 122.9}, {"member": "n = 8 (Ga32Sr8Sn8N48)", "note": "The wurtzite phase isn't kept in r²SCAN.", "r²SCAN+rVV10": 117.3, "PBEsol": 117.0, "LDA": 119.5}, {"member": "n = 12 (Ga24Sr12Sn12N48)", "note": "No value, for a reason that its own record gives."}], "agreement": {"margin": 0.3, "all methods": {"on_each_member's_sign": {"agree": 5, "disagree": 0}, "on_each_pair's_order": {"agree": 10, "disagree": 0}}, "PBEsol against r²SCAN+rVV10": {"on_each_member's_sign": {"agree": 5, "disagree": 0}, "on_each_pair's_order": {"agree": 10, "disagree": 0}, "mean_difference": -0.4, "mean_absolute_difference_as_percent_of_the_mean_size": 0.3, "mean_absolute_difference_in_changes_between_members_as_percent_of_their_mean_size": 0.9}, "LDA against r²SCAN+rVV10": {"on_each_member's_sign": {"agree": 5, "disagree": 0}, "on_each_pair's_order": {"agree": 10, "disagree": 0}, "mean_difference": 2.24, "mean_absolute_difference_as_percent_of_the_mean_size": 1.8, "mean_absolute_difference_in_changes_between_members_as_percent_of_their_mean_size": 1.6}, "r²SCAN against r²SCAN+rVV10": {"on_each_member's_sign": {"agree": 4, "disagree": 0}, "on_each_pair's_order": {"agree": 6, "disagree": 0}, "mean_difference": -0.7, "mean_absolute_difference_as_percent_of_the_mean_size": 0.5, "mean_absolute_difference_in_changes_between_members_as_percent_of_their_mean_size": 0.0}}}]}